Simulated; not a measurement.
{"formula": "MgTa2Co2", "space_group": "P4/mbm", "property": "magnetic ground state among collinear orders", "method": {"name": "r²SCAN", "program": "dft", "known_error": "On metals of V to Ni other than oxides and halides in our tests, it told rightly whether a magnet has a net moment or is an antiferromagnet in 82 of 96, made strong magnets' net moments 14% too large on average, and gave moments to 13 of 22 that have no magnetic order. Its competing phases and elements may have used any of our builds. Put on one zero, their energies agreed within 0.13 meV per atom in nine of ten, but about one magnetic run in fifty ended in another state."}, "notes": ["The moments are spins alone, and a site's is that within a sphere whose radius is about 0.4 of its atom's shortest bond.", "The values with spin–orbit coupling rest on a further run, with no atom moved and the spins started along c. All the others leave it out.", "r²SCAN puts the magnetic metals Cr, Fe and Co too low in energy beside many of their compounds, so one that has been made can seem unstable, most of all where that element is among its competing phases.", "Plain r²SCAN's moments in the antiferromagnetic metals that we tested were about right where the measured ones are large, but 1 to 2 μB too high where those are about 2 μB or less. Plain r²SCAN also gives moments, small or large, to many metals that have no magnetic order."], "caution": "Some of these results are doubtful; see the notes after them.", "values": {"magnetic_order": "antiferromagnetic", "kind_of_order_is_decided_in_this_method": true, "net_moment_μB_per_formula_unit": 0.0, "site_moments_μB": {"Co": [0.89, -0.89]}, "with_spin_orbit": {"sizes_of_spin_moments_μB": {"Co": 0.88}}, "without_it_on_the_same_k_points": {"sizes_of_spin_moments_μB": {"Co": 0.88}}, "list_of_orders": [{"order": "the ground state's order (spins opposed in none of the Co–Co pairs at 2.58 Å, 2/3 at 3.94 Å and none at 5.57 Å)", "energy_meV_per_magnetic_atom": -34}, {"order": "spins opposed in all of the Co–Co pairs at 2.58 Å, 2/3 at 3.94 Å and all at 5.57 Å", "energy_meV_per_magnetic_atom": -24}, {"order": "spins opposed in all of the Co–Co pairs at 2.58 Å, 2/3 at 3.94 Å and none at 5.57 Å", "energy_meV_per_magnetic_atom": -24}, {"order": "spins opposed in half of the Co–Co pairs at 2.58 Å, half at 3.94 Å and half at 5.57 Å (0.4 to 0.9 μB on Co)", "energy_meV_per_magnetic_atom": -20}, {"order": "parallel spins (0.3 μB on Co)", "energy_meV_per_magnetic_atom": 0}]}, "structure": {"cell": {"a": 7.099, "c": 2.987}, "sites": [["Mg", "2a", 0, 0, 0], ["Ta", "4h", 0.1637, 0.6637, 0.5], ["Co", "4g", 0.37, 0.87, 0]], "relaxed_in": "r²SCAN", "starting_structure": "a calculated one from the Alexandria database"}, "ground_state": {"method": "r²SCAN", "program": "dft", "energy_above_hull_meV_per_atom": 137}, "notes_on_the_results": {"notes": ["By their coarse meshes of k-points, the list's energies can be several meV off.", "Spins are parallel out to 2.99 Å, and opposed in all of the Co–Co pairs at 3.94 Å and in none at 3.97 Å. The spins form (100) layers 1.8 Å apart, two up and two down.", "This is the lowest state found from 13 collinear starts. The list's distances and energies, per Co, are from rougher runs with fewer k-points, on the structure relaxed from parallel spins. With the two compared states relaxed and with the full k-points, this state lies 37 meV per Co below parallel spins. The list leaves out further states, from −12.0 up."]}}